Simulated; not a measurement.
{"formula": "Li8NbO6", "space_group": "P-1", "property": "phonon spectrum", "method": {"name": "harmonic phonons by finite displacements in r²SCAN", "program": "The DFT code for the forces and phonopy 4.13 for the interpolation, with our own scripts for the force constants and sums", "known_error": "In our tests of r²SCAN on magnetic insulators, mostly with a U, the highest optical frequency at Γ, without any longitudinal shift, was typically 1% from the measured one and at worst 35% (17 crystals), and the entropy, which lacks the spins' part, up to 22% too low (4)."}, "notes": ["The force constants are from frozen waves at 8 distinct wavevectors, on a superlattice that is at least 10 Å across.", "The LO–TO splitting is from Born charges and ε∞ found by perturbation theory with PBEsol+U, on the crystal as relaxed in PBEsol+U, with a U of 3.5 eV on Nb, so the longitudinal modes and the highest frequency are less sure than the rest.", "The optical frequencies at Γ are without the shift of the longitudinal modes.", "The sums over the modes are given whether or not the crystal survives to each temperature, and leave out anharmonicity, thermal expansion and the spins' part.", "An instability between the calculated wavevectors could be missed, as could a weak one to a uniform strain.", "The Debye temperature is that of a Debye spectrum with the same mean frequency, and can lie far from the usual one, which rests on the sound waves.", "The dispersion's lines are in the reciprocal axes of the conventional cell, and run from Γ up to the wave that doubles the primitive cell. A point with * is interpolated, which is least sure for the lowest branches, and can make a real mode imaginary. At ζ = 0 the longitudinal modes have their shift for that direction.", "Wavevectors q are in the reciprocal axes of the conventional cell.", "The remaining notes are on the crystal's structure and ground state.", "r²SCAN can choose the wrong magnetic order, or give one to a crystal that really has none."], "caution": "The crystal's structure or ground state is in some doubt; see the notes after the results.", "values": {"has_imaginary_modes": false, "highest_frequency_cm-1": 778, "optical_frequencies_at_gamma_cm-1": [188, 193, 201, 219, 221, 247, 263, 265, 266, 301, 310, 317, 329, 356, 369, 382, 387, 394, 401, 408, 417, 424, 450, 455, 460, 463, 471, 490, 506, 533, 538, 544, 545, 553, 574, 614, 617, 623, 630, 637, 653, 687], "highest_longitudinal_frequency_at_gamma_cm-1": 778, "frequencies_at_zone_boundary_cm-1": {"q = (1/2, 1/2, 0)": [102, 112, 155, 166, 180, 223, 224, 239, 242, 259, 271, 282, 302, 310, 319, 327, 333, 356, 360, 377, 381, 402, 402, 412, 414, 445, 450, 472, 479, 488, 497, 518, 522, 527, 546, 547, 576, 598, 606, 618, 632, 652, 676, 700, 758], "q = (0, 1/2, 0)": [109, 137, 160, 166, 189, 198, 222, 238, 243, 249, 294, 294, 311, 313, 322, 333, 335, 356, 362, 373, 377, 394, 407, 410, 418, 429, 443, 463, 477, 483, 484, 517, 526, 527, 554, 563, 588, 602, 608, 615, 627, 652, 681, 697, 749], "q = (1/2, 0, 1/2)": [109, 143, 164, 170, 184, 194, 199, 235, 259, 264, 284, 290, 298, 314, 321, 321, 342, 345, 354, 369, 384, 387, 404, 410, 422, 435, 455, 465, 475, 487, 500, 517, 524, 530, 551, 560, 586, 591, 593, 608, 632, 659, 681, 705, 768], "q = (1/2, 0, 0)": [125, 153, 170, 173, 183, 200, 214, 223, 242, 250, 266, 279, 291, 309, 320, 328, 347, 352, 361, 391, 393, 400, 408, 411, 423, 450, 456, 468, 473, 474, 500, 513, 527, 532, 537, 567, 574, 592, 599, 638, 638, 644, 676, 685, 755], "q = (0, 1/2, 1/2)": [129, 138, 166, 180, 181, 197, 224, 227, 250, 264, 265, 285, 286, 301, 305, 326, 336, 340, 376, 386, 390, 395, 408, 410, 438, 441, 461, 462, 476, 483, 503, 503, 519, 535, 537, 561, 596, 605, 609, 620, 623, 641, 676, 680, 760], "q = (0, 0, 1/2)": [130, 137, 143, 158, 175, 176, 220, 228, 239, 260, 260, 274, 289, 309, 329, 333, 363, 374, 375, 387, 404, 408, 409, 436, 445, 453, 455, 472, 472, 476, 479, 514, 532, 542, 559, 560, 584, 604, 610, 618, 623, 632, 648, 697, 724], "q = (1/2, 1/2, 1/2)": [134, 145, 173, 175, 179, 198, 225, 228, 249, 256, 282, 289, 300, 311, 325, 333, 338, 346, 371, 374, 396, 402, 404, 409, 417, 423, 458, 464, 479, 492, 495, 518, 522, 530, 543, 568, 571, 597, 598, 631, 635, 649, 669, 683, 775]}, "dispersion_cm-1": {"(ζ, 0, 0)": {"ζ = 0": [0, 0, 0, 188, 201, 204, 219, 231, 248, 264, 265, 281, 301, 310, 318, 356, 362, 376, 382, 390, 394, 401, 409, 417, 424, 453, 455, 460, 466, 471, 490, 517, 533, 544, 545, 553, 573, 614, 616, 623, 629, 636, 653, 687, 744], "ζ = 1/4*": [86, 90, 142, 175, 192, 204, 216, 228, 253, 254, 276, 285, 290, 304, 321, 325, 346, 357, 378, 383, 401, 407, 414, 419, 429, 438, 455, 460, 471, 476, 498, 510, 531, 532, 548, 558, 580, 598, 612, 623, 636, 646, 657, 696, 746], "ζ = 1/2": [125, 153, 170, 173, 183, 200, 214, 223, 242, 250, 266, 279, 291, 309, 320, 328, 347, 352, 361, 391, 393, 400, 408, 411, 423, 450, 456, 468, 473, 474, 500, 513, 527, 532, 537, 567, 574, 592, 599, 638, 638, 644, 676, 685, 755]}, "(0, ζ, 0)": {"ζ = 0": [0, 0, 0, 188, 197, 201, 219, 230, 248, 265, 265, 297, 301, 311, 321, 356, 356, 369, 382, 389, 394, 401, 414, 417, 424, 452, 455, 460, 464, 471, 490, 511, 533, 539, 545, 553, 574, 614, 617, 623, 626, 636, 653, 687, 754], "ζ = 1/4*": [76, 90, 135, 164, 191, 208, 210, 227, 250, 271, 280, 291, 301, 305, 321, 338, 348, 370, 373, 382, 392, 394, 403, 411, 432, 434, 447, 458, 474, 486, 490, 509, 519, 536, 550, 561, 590, 598, 616, 618, 624, 649, 668, 691, 751], "ζ = 1/2": [109, 137, 160, 166, 189, 198, 222, 238, 243, 249, 294, 294, 311, 313, 322, 333, 335, 356, 362, 373, 377, 394, 407, 410, 418, 429, 443, 463, 477, 483, 484, 517, 526, 527, 554, 563, 588, 602, 608, 615, 627, 652, 681, 697, 749]}, "(0, 0, ζ)": {"ζ = 0": [0, 0, 0, 188, 193, 201, 219, 222, 249, 264, 265, 266, 301, 311, 321, 356, 364, 382, 387, 394, 401, 402, 412, 417, 424, 455, 460, 461, 471, 478, 490, 533, 536, 544, 545, 553, 571, 614, 617, 623, 629, 635, 653, 687, 726], "ζ = 1/4*": [74, 85, 123, 163, 184, 196, 212, 224, 247, 257, 267, 269, 287, 315, 338, 346, 362, 381, 384, 389, 397, 404, 411, 425, 442, 446, 453, 458, 468, 488, 495, 523, 533, 542, 553, 555, 577, 610, 613, 621, 624, 635, 652, 692, 726], "ζ = 1/2": [130, 137, 143, 158, 175, 176, 220, 228, 239, 260, 260, 274, 289, 309, 329, 333, 363, 374, 375, 387, 404, 408, 409, 436, 445, 453, 455, 472, 472, 476, 479, 514, 532, 542, 559, 560, 584, 604, 610, 618, 623, 632, 648, 697, 724]}}, "density_of_states": {"bin_width_cm-1": 40, "percent_of_modes": [0, 0, 2, 4, 6, 6, 7, 7, 8, 8, 9, 8, 7, 7, 6, 7, 4, 2, 1, 1]}, "mean_frequency_cm-1": 411, "mean_frequency_by_element_cm-1": {"Li": 444, "Nb": 230, "O": 397}, "debye_temperature_of_the_mean_frequency_K": 788, "widest_gap_cm-1": 15, "branch_groups": [{"branches": 44, "range_cm-1": [0, 705], "kinetic_energy_percent": {"Li": 53, "O": 40}}, {"branches": 1, "range_cm-1": [720, 778], "kinetic_energy_percent": {"O": 52, "Li": 47}}], "zero_point_energy_meV_per_atom": 76.4, "vibrational_free_energy_meV_per_atom": {"50 K": 76, "100 K": 76, "200 K": 71, "298 K": 59, "600 K": -11, "1000 K": -157}, "vibrational_entropy_J_per_K_mol_atoms": {"50 K": 0.3, "100 K": 2.1, "200 K": 8.2, "298 K": 14.4, "600 K": 28.9, "1000 K": 40.9}, "isochoric_heat_capacity_J_per_K_mol_atoms": {"50 K": 1.0, "100 K": 4.9, "200 K": 13.1, "298 K": 17.9, "600 K": 22.8, "1000 K": 24.1}, "isochoric_specific_heat_at_298_K_J_per_g_K": 1.1, "mean_on_site_force_constant_N_per_m": {"Li": 91, "Nb": 407, "O": 171}, "rms_displacement_along_one_axis_at_298_K_Å": {"Li": 0.109, "Nb": 0.061, "O": 0.08}, "rms_displacement_along_one_axis_at_0_K_Å": {"Li": 0.081, "Nb": 0.033, "O": 0.057}, "rms_displacement_by_axis_at_298_K_Å": {"Li": {"a": 0.111, "b": 0.114, "c": 0.107}, "Nb": {"a": 0.064, "b": 0.06, "c": 0.06}, "O": {"a": 0.08, "b": 0.081, "c": 0.08}}}, "structure": {"cell": {"a": 5.331, "b": 5.453, "c": 5.923, "alpha": 91.2, "beta": 115.75, "gamma": 119.01}, "sites": [["Li", "2i", 0.1286, 0.2356, 0.6372], ["Li", "2i", 0.2632, 0.4962, 0.3672], ["Li", "2i", 0.2994, 0.6317, 0.9748], ["Li", "2i", 0.4115, 0.8973, 0.646], ["Nb", "1a", 0, 0, 0], ["O", "2i", 0.1297, 0.9055, 0.7539], ["O", "2i", 0.1565, 0.7626, 0.2436], ["O", "2i", 0.4812, 0.391, 0.2404]], "relaxed_in": "r²SCAN", "starting_structure": "a calculated one from the Open Quantum Materials Database"}, "ground_state": {"method": "r²SCAN", "program": "dft", "energy_above_hull_meV_per_atom": 57, "magnetic_order": "antiferromagnetic"}, "notes_on_the_results": {"notes": ["The zone's boundary is listed only where a wave doubles the cell. The softest mode there has 45% of its kinetic energy on Nb, 30% on Li and 25% on O. Li moves furthest.", "The forces are those of its calculated antiferromagnetic order at 0 K.", "The remaining notes are on the crystal's structure and ground state.", "The crystal's relaxation began in space group R-3 with 15 atoms in the primitive cell, and didn't keep that symmetry.", "Without a U, the gap in r²SCAN of a compound with moments on an open d shell can be several times too narrow."]}, "run_times": {"this_property": ["r²SCAN single point, 217 runs (spin-polarised): from 24 s (30 atoms, 240 k-points) to 3.7 min (60 atoms, 120 k-points) on 16 vCPUs, summing to 4.6 h.", "PBEsol+U single point, 3 runs (30 atoms, spin-polarised): from 7 s (36 k-points) to 16 s (144 k-points) on 16 vCPUs (AMD EPYC), summing to 31 s.", "PBEsol+U search for the lowest filling of the orbitals (30 atoms, 12 k-points, spin-polarised, light settings): 48 s on 4 vCPUs (AMD EPYC).", "PBEsol+U relaxation (30 atoms, 36 k-points, spin-polarised, 7 steps): 15 s on 16 vCPUs (AMD EPYC).", "PBEsol+U single point with band energies, 3 runs (30 atoms, 144 k-points, spin-polarised): from 22 s (bands at 30 k-points) to 39 s (bands at 147 k-points) on 16 vCPUs (AMD EPYC), summing to 86 s.", "PBEsol+U DFPT permittivity and Born charges with their ground state (30 atoms, 60 k-points, further k-points of its own for the field's response, spin-polarised): 49 s on 16 vCPUs (AMD EPYC).", "phonopy, phonon spectrum and thermal properties from given force constants (15 atoms): 10 s on 4 vCPUs (AMD EPYC).", "phonopy, phonon density of states from given force constants (15 atoms): 5 s on 4 vCPUs (AMD EPYC).", "phonopy, phonon dispersion from given force constants (15 atoms): 2 s on 4 vCPUs (AMD EPYC).", "Together these used 75 vCPU-hours."]}}